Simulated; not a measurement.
{"formula": "SrNi2SnSb", "space_group": "P4/nmm", "property": "optical response and colour of a metal", "method": {"name": "r²SCAN", "program": "dft", "known_error": "In our tests on 21 metals, its reflectance near 633 nm missed the measured one by 4 percentage points in the median, but by 19 to 28 in copper, TiN and AuAl₂, and in an earlier test by 38 in VN."}, "notes": ["The spectrum is that of independent particles, without local fields or spin–orbit coupling. The free electrons' damping isn't calculated, but taken as 0.1 eV. The transitions between bands are smeared by 0.1 eV, and their lifetimes, which would smooth peaks and dips, are left out.", "A reflectance is a flat surface's at normal incidence, and the colour is that of its mirror reflection in daylight. They and ε are means over polarisations. The film is free-standing and has that mean ε, and the sunlight is AM1.5G. The sphere is far smaller than the wavelength, and a value for a range is a mean over photon energy. The dip is the lowest clear local minimum from 390 to 750 nm, and its place is only rough.", "The lowest plasmon is taken as the first energy at which ε₁ rises through zero with an ε₂ under 2, or under 5 if that zero is sharp. The strongest peak of energy loss can lie far higher. Over 8 eV ε₁ often grazes zero, so the plasmon can be many eV wide, and another zero could have counted. Its energy hasn't been tested against measurement."], "values": {"unscreened_plasma_energy_of_free_electrons_eV": 4.59, "least_unscreened_plasma_energy_over_polarisations_eV": 4.17, "polarisation_of_plasmon_and_onset": "across c", "lowest_plasmon_eV": 14.04, "interband_onset_eV": null, "reflectance_percent": {"450 nm": 30, "550 nm": 43, "633 nm": 54, "650 nm": 55}, "permittivity_at_633_nm": {"ε1": -4.2, "ε2": 10}, "dip_in_reflectance": {"wavelength_nm": 430, "reflectance_percent": 28}, "interband_ε2": {"0.5 eV": 42, "0.75 eV": 28, "1 eV": 23, "1.25 eV": 17, "1.5 eV": 14, "2 eV": 9.7, "3 eV": 6.8, "5 eV": 6.5}, "plasmonic_quality_−ε1/ε2_at_633_nm": 0.4, "colour_CIELAB": {"L*": 72, "a*": 6, "b*": 17, "C*": 18}, "sunlight_absorbed_by_an_opaque_piece_percent": 43, "daylight_through_a_10_nm_film_percent": 47, "width_of_hyperbolic_range_eV": 0.0, "absorption_of_a_small_sphere_in_water_um2_per_um3": {"400 to 700 nm": 26, "700 to 1350 nm": 7.8}, "mean_interband_ε2_from_800_to_2500_nm": 23}, "structure": {"origin_choice": 2, "cell": {"a": 4.44, "c": 10.387}, "sites": [["Sr", "2c", 0.25, 0.25, 0.2412], ["Ni", "2a", 0.75, 0.25, 0], ["Ni", "2c", 0.25, 0.25, 0.6297], ["Sn", "2b", 0.75, 0.25, 0.5], ["Sb", "2c", 0.25, 0.25, 0.8761]], "relaxed_in": "r²SCAN", "starting_structure": "a calculated one from the Open Quantum Materials Database"}, "ground_state": {"method": "r²SCAN", "program": "dft", "energy_above_hull_meV_per_atom": 46, "magnetic_order": "none"}, "notes_on_the_results": {"notes": ["The free electrons' plasma energy is 4.59 eV (4.8 across c and 4.2 along c). The plasmon is given for light polarised across c, where the crystal conducts best. That polarisation's ε₁ first rises through zero at 2.63 eV, but with an ε₂ of 7.9 that is too damped to count as a plasmon. The lowest zero that is sharp, or has little loss, is the plasmon at 14.04 eV.", "Up to 8 eV, the mean ε₂ of the transitions between bands has local peaks of 11 at 3.8 eV and 8.1 at 6.2 eV. For light polarised across c, the ε₂ of the transitions between bands is already over 1 at 0.3 eV, the lowest energy that is looked at, so no onset is given. A clear window, in which it stays under 1 just above the plasmon, is looked for only where the plasmon lies under 5 eV.", "Between 0.5 and 5 eV, a small sphere of it in water absorbs with its most prominent peak at 2.24 eV, where its cross-section for each volume is 33 μm² per μm³ and ε is −1.8 + 4.7i. By 5 eV that cross-section has risen further, to 62. The sphere's plasmon needs ε₁ near −3.5 and a small ε₂.", "From 3.99 eV to 4.33 eV, ε₁ is negative for one polarisation and positive for another, and that is the widest of several such stretches. But to count as hyperbolic it has to be larger in size than ε₂ in both, and no such range is 0.05 eV wide. Within that stretch it comes nearest at 4.08 eV, where ε is −0.52 + 9.7i across c and 0.56 + 9.7i along c."]}, "run_times": {"this_property": ["r²SCAN single point with independent-particle optics (10 atoms, 294 k-points, 147-point k-mesh for the optics, 167 bands, k·p interpolation between the k-points): 2.0 min on 4 vCPUs (AMD EPYC)."]}}